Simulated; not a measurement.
{"material": "PdBi2", "space_group": "I4/mmm (139)", "method": "Plane-wave PAW DFT in our DFT code, on a perfect, fully ordered crystal, which may really be disordered, or stable only at another pressure or temperature. The main method, r²SCAN, relaxed it at 0 K within its space group, and searched its primitive cell for a lower electronic or magnetic state. Its Fermi surface is in r²SCAN, PBEsol, LAK (the meta-GGA of Lebeda, Aschebrock and Kümmel), HSE06 and r²SCAN with spin–orbit coupling, all from that structure and any moments, with no further search. Spin–orbit coupling is left out unless it's named. The interpolated bands were cut into sheets at a row of energies, for a thermal mean at 295 K, and Chambers's formula was summed over the electrons' semiclassical orbits on them, without magnetic breakdown. Except in any section on phonons, the scattering isn't calculated. Every state is assumed to have either the same mean free path λ or the same relaxation time, whose size then cancels from the weak-field Hall coefficient.", "definitions": "The Hall tensor R is that of E = (R B) × J, and is negative for electrons. Its mean is a third of its trace. The Hall density is 1/|eR|, from that mean, and counts the carriers only for a single round pocket. ρλ is the resistivity times an equal path, and its mean is that of the mean conductivity. The Hall mobility is the size of the mean R over the mean resistivity, so in an anisotropic metal it mixes directions. It's left out where the anisotropy is extreme, or puts it above the mobility for every choice of axes. The ballistic conductance is per area of the named plane. x lies along a, y in the plane of a and b, and z at right angles to both.", "tests": "Our tests, as shares of a Hall tensor's largest component (or of 0.5e-10 m³/C, if that is more), for assumed scattering: in the main method, finer meshes and sheets moved about 4,000 metals' tensors at 0 K by a median 0.3%, about one in 100 by over 10%, and the worst by 56%. Our own sum over the triangles stands in for the orbits where the usual sheets failed, where ρλ differs over tenfold between directions, or where the tensors at 0 and 295 K lie very far apart. In PBEsol, VASP with BoltzTraP2 repeated 131 cells of up to 8 atoms within a median 2.5% for equal paths and 5% for equal times, though a tenth were over about 20% off, and the worst 73%. The finer settings moved the mean transverse magnetoresistance at 100 T nm by a median 0.3% of itself and up to 20%, where it's over 0.001%. HSE06's k-mesh is twice as coarse as the others', and neither it nor the phonons' meshes were tested.", "lab_check": "Our Hall coefficients missed their lab check, which was fixed beforehand for equal paths. In 15 nonmagnetic compounds at room temperature, two of them silicides and none an aluminide, the main method's differed from the measured ones by a median 59%, with one sign wrong, and 5 of 14 elements' signs were wrong too. For equal times the compounds' differed by 57%, with no sign wrong. With the phonons' own scattering they differed by 39%, with no sign wrong, in the 14 that gave a value. Most of the measurements are of films or were read off figures, and three doubtful ones were left out. Other studies of three of our worst misses, which we looked for only afterwards, differ from those used by up to tenfold and lie nearer to ours, so these figures may overstate our errors up to twofold.", "series": ["The Bi–Pd system: Hall coefficients", "Crystals in I4/mmm with 1 Pd and 2 X in the primitive cell: Hall coefficients"], "doubts": ["Dispersion may matter to its structure, and was left out, so any weakly bound layers or chains may lie too far apart.", "Some of these results are doubtful; see the notes after them."], "with_the_phonons'_scattering": {"method": "The linearised Boltzmann equation was solved at 295 K, at each functional's own 0 K lattice and without spin–orbit coupling, with harmonic phonons and their couplings from density-functional perturbation theory. It leaves out thermal expansion, anharmonicity, defects and all other scattering. The mean free path is ρλ over the resistivity, averaged over three axes.", "by_method": {"PBEsol": {"Hall_coefficient_1e-10_m3_C": {"field along a": -0.509, "field along c": -1.72, "mean": -0.913}, "resistivity_uohm_cm": {"along a": 23.3, "along c": 28.0, "mean": 24.6}, "mean_free_path_nm": 4.75, "Hall_mobility_cm2_V_s": 3.7, "cell_lengths_A": [3.361, 3.361, 12.804]}, "RPBE": {"Hall_coefficient_1e-10_m3_C": {"field along a": -0.769, "field along c": -1.2, "mean": -0.911}, "resistivity_uohm_cm": {"along a": 29.8, "along c": 37.0, "mean": 31.9}, "mean_free_path_nm": 3.97, "Hall_mobility_cm2_V_s": 2.9, "cell_lengths_A": [3.449, 3.449, 13.282]}}, "no_result": {"r²SCAN": "Its harmonic phonons have imaginary modes, of up to 1i meV, beside which the scattering has no converged value."}, "the_resistivity's_lab_check": "This method missed its lab check. At room temperature the main method differed from the measured phonon-limited resistivities of 10 compounds by a factor of 1.6 on average (7 too low). Studies of one compound can differ by 70%. It differed from 16 less certain values, most of which include defects' resistance, by a factor of 1.9 on average (15 too low)."}, "Hall_coefficient_at_295_K_for_assumed_scattering_1e-10_m3_C": {"r²SCAN": {"equal_mean_free_paths": {"field along a": -2.23, "field along c": -2.95, "mean": -2.47}, "equal_relaxation_times": {"field along a": -1.01, "field along c": -1.77, "mean": -1.26}}, "PBEsol": {"equal_mean_free_paths": {"field along a": -2.05, "field along c": -3.09, "mean": -2.4}, "equal_relaxation_times": {"field along a": -0.814, "field along c": -1.71, "mean": -1.11}}, "LAK": {"equal_mean_free_paths": {"field along a": -2.3, "field along c": -2.93, "mean": -2.51}, "equal_relaxation_times": {"field along a": -1.17, "field along c": -1.76, "mean": -1.36}}, "HSE06": {"equal_mean_free_paths": {"field along a": -2.24, "field along c": -2.9, "mean": -2.46}, "equal_relaxation_times": {"field along a": -1.25, "field along c": -1.85, "mean": -1.45}}, "r²SCAN with spin–orbit coupling": {"equal_mean_free_paths": {"field along a": -5.86, "field along c": -4.44, "mean": -5.39}, "equal_relaxation_times": {"field along a": -5.0, "field along c": -2.02, "mean": -4.01}}}, "its_mean_for_equal_paths": {"sign": "All 5 methods with a value have it negative, though they share that assumption.", "range_across_methods_1e-10_m3_C": 2.99, "as_percent_of_their_mean_size": 98.0}, "from_that_mean": {"r²SCAN": {"sign": "as of electrons", "Hall_density_1e22_per_cm3": 2.53, "Hall_density_per_atom": 0.638, "Hall_mobility_for_each_nm_of_path_cm2_V_s": 1.97}, "PBEsol": {"sign": "as of electrons", "Hall_density_1e22_per_cm3": 2.61, "Hall_density_per_atom": 0.658, "Hall_mobility_for_each_nm_of_path_cm2_V_s": 1.94}, "LAK": {"sign": "as of electrons", "Hall_density_1e22_per_cm3": 2.48, "Hall_density_per_atom": 0.627, "Hall_mobility_for_each_nm_of_path_cm2_V_s": 2.01}, "HSE06": {"sign": "as of electrons", "Hall_density_1e22_per_cm3": 2.54, "Hall_density_per_atom": 0.641, "Hall_mobility_for_each_nm_of_path_cm2_V_s": 1.99}, "r²SCAN with spin–orbit coupling": {"sign": "as of electrons", "Hall_density_1e22_per_cm3": 1.16, "Hall_density_per_atom": 0.293, "Hall_mobility_for_each_nm_of_path_cm2_V_s": 3.44}}, "by_band_in_r²SCAN_for_equal_paths": {"about": "The bands near the Fermi level, upwards in energy, but for those with next to no part. Two that a screw axis sticks together on a face of the zone count as one.", "bands": [{"percent_of_the_conductivity": 9.1, "part_of_the_mean_Hall_coefficient_1e-10_m3_C": 0.652}, {"percent_of_the_conductivity": 23.4, "part_of_the_mean_Hall_coefficient_1e-10_m3_C": 0.521}, {"percent_of_the_conductivity": 57.7, "part_of_the_mean_Hall_coefficient_1e-10_m3_C": -2.39}, {"percent_of_the_conductivity": 9.7, "part_of_the_mean_Hall_coefficient_1e-10_m3_C": -1.25}]}, "magnetoresistance": {"about": "The rise of the resistivity in a field, in % and to no finer than 0.001, for equal paths. It depends only on the field times the path. A mean is over fields and currents along x, y and z. These values have no lab check.", "transverse_mean": {"r²SCAN": {"100 T nm": 1.2, "1000 T nm": 40.0}, "PBEsol": {"100 T nm": 1.2, "1000 T nm": 41.0}, "LAK": {"100 T nm": 1.2, "1000 T nm": 41.0}, "HSE06": {"100 T nm": 1.2, "1000 T nm": 41.0}, "r²SCAN with spin–orbit coupling": {"100 T nm": 1.1, "1000 T nm": 45.0}}, "longitudinal_mean": {"r²SCAN": {"100 T nm": 0.62, "1000 T nm": 19.0}, "PBEsol": {"100 T nm": 0.66, "1000 T nm": 19.0}, "LAK": {"100 T nm": 0.63, "1000 T nm": 19.0}, "HSE06": {"100 T nm": 0.63, "1000 T nm": 19.0}, "r²SCAN with spin–orbit coupling": {"100 T nm": 0.6, "1000 T nm": 19.0}}, "in_r²SCAN_at_100_T_nm": {"field along x": {"current along x": 0.53, "current along y": 0.91, "current along z": 1.4}, "field along y": {"current along x": 0.91, "current along y": 0.53, "current along z": 1.4}, "field along z": {"current along x": 1.2, "current along y": 1.2, "current along z": 0.8}}}, "Fermi_surface": {"r²SCAN": {"rho_lambda_1e-16_ohm_m2": {"along a": 11.6, "along c": 14.9, "mean": 12.5}, "mean_speed_1e5_m_s": 10.0, "ballistic_conductance_1e15_S_m2": {"(001)": 0.526, "(100)": 0.597, "(110)": 0.639, "(101)": 0.603, "(111)": 0.638}}, "PBEsol": {"rho_lambda_1e-16_ohm_m2": {"along a": 11.7, "along c": 14.0, "mean": 12.4}, "mean_speed_1e5_m_s": 9.75, "ballistic_conductance_1e15_S_m2": {"(001)": 0.551, "(100)": 0.595, "(110)": 0.64, "(101)": 0.603, "(111)": 0.64}}, "LAK": {"rho_lambda_1e-16_ohm_m2": {"along a": 11.5, "along c": 15.1, "mean": 12.5}, "mean_speed_1e5_m_s": 10.1, "ballistic_conductance_1e15_S_m2": {"(001)": 0.521, "(100)": 0.6, "(110)": 0.644, "(101)": 0.606, "(111)": 0.643}}, "HSE06": {"rho_lambda_1e-16_ohm_m2": {"along a": 11.4, "along c": 14.7, "mean": 12.4}, "mean_speed_1e5_m_s": 11.4, "ballistic_conductance_1e15_S_m2": {"(001)": 0.532, "(100)": 0.604, "(110)": 0.648, "(101)": 0.61, "(111)": 0.647}}, "r²SCAN with spin–orbit coupling": {"rho_lambda_1e-16_ohm_m2": {"along a": 14.1, "along c": 19.9, "mean": 15.6}, "mean_speed_1e5_m_s": 7.09, "ballistic_conductance_1e15_S_m2": {"(001)": 0.388, "(100)": 0.479, "(110)": 0.517, "(101)": 0.483, "(111)": 0.517}}}, "at_0_K": {"Hall_coefficient_1e-10_m3_C": {"r²SCAN": {"equal_mean_free_paths": {"field along a": -2.19, "field along c": -2.85, "mean": -2.41}, "equal_relaxation_times": {"field along a": -1.01, "field along c": -1.75, "mean": -1.25}}}, "largest_change_of_a_component_with_finer_meshes_and_sheets_in_r²SCAN": {"equal_mean_free_paths": {"1e-10_m3_C": 0.005, "percent_of_the_largest_component": 0.2}, "equal_relaxation_times": {"1e-10_m3_C": 0.005, "percent_of_the_largest_component": 0.3}}}, "copper_calculated_likewise": {"Hall_coefficient_at_295_K_1e-10_m3_C": {"with_the_phonons'_scattering": {"r²SCAN": -0.399, "PBEsol": -0.389, "RPBE": -0.477}, "equal_mean_free_paths": {"r²SCAN": -0.357, "PBEsol": -0.358, "LAK": -0.35, "HSE06": -0.375}, "equal_relaxation_times": {"r²SCAN": -0.452, "PBEsol": -0.453, "LAK": -0.444, "HSE06": -0.472}}, "transverse_magnetoresistance_at_100_T_nm_percent": {"r²SCAN": 0.027, "PBEsol": 0.027, "LAK": 0.027, "HSE06": 0.028}}, "structure_in_r²SCAN": {"conventional_cell": {"lengths_A": [3.3826, 3.3826, 13.2418], "angles_deg": [90.0, 90.0, 90.0]}, "primitive_vectors_A": [[-1.6913, 1.6913, 6.6209], [1.6913, -1.6913, 6.6209], [1.6913, 1.6913, -6.6209]], "fractional_sites": [["Pd", 0.0, 0.0, 0.0], ["Bi", 0.3671, 0.3671, 0.0], ["Bi", 0.6329, 0.6329, 0.0]]}, "notes_on_the_results": {"doubts": ["Its lattice has imaginary harmonic phonons at 295 K in r²SCAN, of up to 1i meV. Whether the real crystal keeps this structure wasn't calculated."]}, "run_times": ["r²SCAN relaxation of the crystal, with a search for lower electronic states, in our DFT code (3 atoms): 433 s on 32 vCPUs (AMD EPYC 9755).", "r²SCAN Fermi sheets at 295 K, with their orbits in a magnetic field, in our DFT code (3 atoms): 533 s on 16 vCPUs (AMD EPYC 9755).", "r²SCAN Fermi sheets at 0 K, with their orbits in a magnetic field, in our DFT code, 2 runs (3 atoms): 47 to 83 s each on 16 vCPUs (AMD EPYC, Intel Xeon).", "PBEsol Fermi sheets at 295 K, with their orbits in a magnetic field, in our DFT code (3 atoms): 226 s on 16 vCPUs (AMD EPYC 9755).", "LAK Fermi sheets at 295 K, with their orbits in a magnetic field, in our DFT code (3 atoms): 218 s on 16 vCPUs (Intel Xeon).", "HSE06 Fermi sheets at 295 K, with their orbits in a magnetic field, in our DFT code (3 atoms): 301 s on 16 vCPUs (Intel Xeon).", "r²SCAN with spin–orbit coupling Fermi sheets at 295 K, with their orbits in a magnetic field, in our DFT code (3 atoms): 373 s on 16 vCPUs (Intel Xeon).", "r²SCAN phonons and their Hall coefficient, in our DFT code (3 atoms): 1,963 s on 32 vCPUs (AMD EPYC).", "PBEsol relaxation of the crystal, with a search for lower electronic states, in our DFT code (3 atoms): 198 s on 32 vCPUs (AMD EPYC).", "PBEsol phonons and their Hall coefficient, in our DFT code (3 atoms): 1,459 s on 32 vCPUs (AMD EPYC).", "RPBE relaxation of the crystal, with a search for lower electronic states, in our DFT code (3 atoms): 243 s on 32 vCPUs (Intel Xeon).", "RPBE phonons and their Hall coefficient, in our DFT code (3 atoms): 3,256 s on 32 vCPUs (AMD EPYC 9755)."]}